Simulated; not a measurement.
{"formula": "AgCuCdSiTe4", "space_group": "I-4", "property": "lattice thermal conductivity", "of": {"temperature_K": 300}, "method": {"name": "the phonons' Boltzmann equation with three-phonon, four-phonon and isotope scattering, and wave-like tunnelling between branches, on forces from r²SCAN+rVV10", "program": "The DFT code, phono3py 4.13 and FourPhonon 1.3, with our own scripts for the force constants", "known_error": "In our test of r²SCAN near 300 K on 44 crystals that are bonded in three dimensions, it lay typically 13% above single crystals' measured values and 50% above polycrystals', and one in ten was off by a factor of 2."}, "notes": ["Ag and Cu are ordered here on sites with like surroundings, over which a real sample may mix them at random. The conductivity is the ordered model's. Scattering by disorder is left out, so the disordered alloy's may be several times lower, above all where it mixes unlike masses.", "The conductivity is a mean over directions, for the perfect lattice as it is at 0 K, whether or not that survives to this temperature.", "The force constants were fitted to the forces in 178 randomly displaced supercells, with Born charges found by perturbation theory with r²SCAN.", "The strongest bonds set the cubic forces' share, which says little of a loosely held atom.", "The carriers' medians are weighted by the heat that each mode carries, and that of the free path needn't be the product of the other two. These medians follow whichever modes still carry the heat, so more scattering can raise them.", "Branches are counted from the lowest at each wavevector.", "The phonons' mesh has 1,210 wavevectors, and a listed mode's share of the heat is that of all its equivalent wavevectors together. The modes nearest Γ also stand for the longer waves that the mesh misses, so their shares, and those of the lowest frequencies, depend on the mesh. The four-phonon rates are sampled at random, so the lifetime and share of a mode that is scattered mostly that way can be far off.", "Tunnelling between branches is in the conductivity, and is left out of the shares of the heat and of the medians.", "The grains' walls are taken to scatter every phonon. The values by axis within one grain have the bulk crystal's tunnelling.", "Wavevectors q are in the reciprocal axes of the conventional cell.", "The values leave out spin–orbit coupling.", "The remaining notes are on the crystal's structure and ground state.", "r²SCAN+rVV10 puts Cu's and Ag's filled d levels too high, so such a compound's gap is typically 0.6 to 1.1 eV too narrow, and can close.", "With spin–orbit coupling a gap in r²SCAN+rVV10 is usually too narrow, so it needn't be nearer the real one than the gap without."], "caution": "Some of these results are doubtful; see the notes after them.", "structure": {"cell": {"a": 6.231, "c": 12.021}, "sites": [["Ag", "2a", 0, 0, 0], ["Cu", "2b", 0, 0, 0.5], ["Cd", "2c", 0, 0.5, 0.25], ["Si", "2d", 0, 0.5, 0.75], ["Te", "8g", 0.2151, 0.2581, 0.6214]], "relaxed_in": "r²SCAN+rVV10", "starting_structure": "a calculated one from the Open Quantum Materials Database"}, "values": {"conductivity_W_per_m_K": 1.9, "conductivity_by_axis_W_per_m_K": {"a": 2.0, "b": 2.0, "c": 1.7}, "isotopically_pure_conductivity_W_per_m_K": 1.9, "conductivity_in_100_nm_grains_W_per_m_K": 1.1, "conductivity_by_axis_within_one_100_nm_grain_W_per_m_K": {"a": 1.2, "b": 1.2, "c": 0.83}, "frequency_below_which_heat_is_carried_in_100_nm_grains_cm-1": {"50%": 32, "90%": 93}, "percent_of_heat_by_the_lowest_three_branches_in_100_nm_grains": 55, "lattice_thermal_diffusivity_mm2_per_s": 1.4, "isochoric_heat_capacity_MJ_per_m3_K": 1.36, "heat_carriers": {"median_free_path_nm": 74, "median_speed_km_per_s": 1.7, "median_lifetime_ps": 42, "percent_of_heat_capacity_that_carries_half_the_heat": 0.47}, "frequency_below_which_heat_is_carried_cm-1": {"50%": 20, "90%": 77}, "percent_of_heat_by_frequency_cm-1": {"0 to 10": 9, "10 to 20": 40, "20 to 30": 19, "30 to 40": 8, "40 to 50": 6, "50 to 60": 5, "60 to 70": 2, "70 to 80": 1, "80 to 90": 4, "90 to 100": 2, "over 100": 4}, "percent_of_heat_by_branch": {"1": 31, "2": 28, "3": 14, "4": 3, "5": 5, "6": 6, "7 to 24": 13}, "modes_that_carry_the_most_heat": [{"branch": 2, "at": "q = (1/11, 0, 0)", "equivalent_wavevectors": 4, "frequency_cm-1": 10, "speed_km_per_s": 2.0, "lifetime_ps": 260, "percent_of_heat": 5.5}, {"branch": 3, "at": "q = (0, 0, 1/5)", "equivalent_wavevectors": 2, "frequency_cm-1": 18, "speed_km_per_s": 3.2, "lifetime_ps": 120, "percent_of_heat": 4.2}, {"branch": 1, "at": "q = (1/11, 0, 1/5)", "equivalent_wavevectors": 8, "frequency_cm-1": 10, "speed_km_per_s": 1.3, "lifetime_ps": 210, "percent_of_heat": 3.9}, {"branch": 2, "at": "q = (1/11, 0, 1/5)", "equivalent_wavevectors": 8, "frequency_cm-1": 15, "speed_km_per_s": 1.9, "lifetime_ps": 93, "percent_of_heat": 3.7}, {"branch": 3, "at": "q = (1/11, 0, 0)", "equivalent_wavevectors": 4, "frequency_cm-1": 17, "speed_km_per_s": 3.4, "lifetime_ps": 52, "percent_of_heat": 3.5}, {"branch": 1, "at": "q = (1/11, 0, 0)", "equivalent_wavevectors": 4, "frequency_cm-1": 9, "speed_km_per_s": 1.9, "lifetime_ps": 160, "percent_of_heat": 3.2}, {"branch": 3, "at": "q = (1/11, 0, 1/5)", "equivalent_wavevectors": 8, "frequency_cm-1": 26, "speed_km_per_s": 3.2, "lifetime_ps": 24, "percent_of_heat": 2.7}, {"branch": 2, "at": "q = (1/11, 1/11, 0)", "equivalent_wavevectors": 4, "frequency_cm-1": 15, "speed_km_per_s": 2.0, "lifetime_ps": 120, "percent_of_heat": 2.5}], "heat_capacity_weighted_anharmonic_linewidth_percent_of_frequency": 3.0, "that_linewidth_without_four_phonon_scattering_percent": 1.9, "cubic_forces_at_classical_thermal_displacements_percent_of_harmonic": 23, "four_phonon_percent_of_heat_carrying_phonons_scattering": 22, "tunnelling_percent_of_conductivity": 4}, "ground_state": {"method": "r²SCAN+rVV10", "program": "dft", "energy_above_hull_meV_per_atom": 12, "magnetic_order": "none"}, "notes_on_the_results": {"notes": ["The conductivity would be 35% higher without four-phonon scattering, and 1% lower in the relaxation-time approximation.", "Our own correction for the longest sound waves, which phono3py's mesh samples poorly, gives 15% of the conductivity.", "Tunnelling isn't calculated again for the mean values without four-phonon scattering, with one isotope of each element and in grains, but is held at 0.08 W/(m K).", "By the fitted force constants, the lowest optical mode at Γ is 32 cm⁻¹, moving the atoms mostly perpendicular to c, with 45% of its kinetic energy on Te, 27% on Cd and 22% on Ag; and the lowest mode of the waves that double the cell, at q = (1/2, 1/2, 0), is 26 cm⁻¹, moving the atoms mostly perpendicular to c, with 51% of its kinetic energy on Te, 37% on Ag and 12% on Cu. Under 40 cm⁻¹ the fit can be off by tens of cm⁻¹, and can hide a weak instability.", "A separate calculation of its harmonic spectrum, by frozen waves, found no imaginary mode at its own wavevectors."]}, "run_times": {"this_property": ["Drawing of randomly displaced supercells: 1 s on 4 vCPUs (AMD EPYC).", "r²SCAN+rVV10 single point, 162 runs: from 9 s (24 atoms, 12 k-points) to 29 s (40 atoms, 16 k-points) on 16 vCPUs (AMD EPYC), summing to 42 min.", "r²SCAN+rVV10 single point, 20 runs (24 atoms, 9 k-points): 16 to 26 s each on 4 vCPUs (AMD EPYC), summing to 7.2 min.", "r²SCAN DFPT permittivity and Born charges with their ground state (8 atoms, 200 k-points, further k-points of its own for the field's response): 80 s on 16 vCPUs (AMD EPYC).", "phono3py and FourPhonon, phonon Boltzmann transport with three-phonon scattering and randomly sampled four-phonon processes, after a fit of force constants to given forces (8 atoms, 1,210 three-phonon q-points): 3.0 min on 16 vCPUs (AMD EPYC).", "Together these used 13 vCPU-hours."]}}